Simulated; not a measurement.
{"formula": "K2LiP", "space_group": "Cmcm", "property": "effective masses", "method": {"name": "r²SCAN+rVV10 without spin–orbit coupling or phonons, as the bare bands' conductivity masses, averaged over each edge's carriers at 300 K", "program": "The DFT code and BoltzTraP2 26.3.1", "known_error": "We have no test on bands as narrow as its holes', whose masses depend strongly on the functional, and whose real carriers often hop as small polarons, while in our tests the electrons' masses of 12 semiconductors were 8% off HSE06's."}, "notes": ["A carrier's mass is the harmonic mean over directions.", "The distance to the next band is the least at one k-point, among the states within 0.1 eV of the edge.", "Coordinates of k are in the reciprocal axes of the conventional cell.", "The remaining notes are on the crystal's structure and ground state.", "The gap in r²SCAN+rVV10 is typically 20 to 30% too narrow, by our tests."], "structure": {"cell": {"a": 9.815, "b": 7.86, "c": 5.806}, "sites": [["K", "8g", 0.1666, 0.3686, 0.25], ["Li", "4a", 0, 0, 0], ["P", "4c", 0, 0.7586, 0.25]], "relaxed_in": "r²SCAN+rVV10", "starting_structure": "a calculated one, made by putting other elements into a structure from the Materials Project or the Crystallography Open Database and relaxing it with the learned potential PET-OMat"}, "values": {"electron_mass_mₑ": 0.24, "electron_masses_by_direction_mₑ": {"along a": 0.23, "along c": 0.24, "along b": 0.27}, "electron_density_of_states_mass_mₑ": 0.24, "effective_density_of_conduction_states_at_300_K_per_cm3": 2.9e+18, "conduction_bottom_at": "Γ", "distance_to_the_next_conduction_band_eV": 0.56, "hole_mass_mₑ": 3.7, "hole_masses_by_direction_mₑ": {"along a": 2.5, "along c": 3.6, "along b": 7.9}, "hole_density_of_states_mass_mₑ": 4.8, "effective_density_of_valence_states_at_300_K_per_cm3": 2.6e+20, "valence_top_at": "zone-boundary point k = (1, 0, 0)", "distance_to_the_next_valence_band_eV": 0.0}, "ground_state": {"method": "r²SCAN+rVV10", "program": "dft", "energy_above_hull_meV_per_atom": 0, "magnetic_order": "none"}, "run_times": {"this_property": ["r²SCAN+rVV10 single point with band energies (8 atoms, 36 k-points, bands at 48 k-points): 12 s on 4 vCPUs (Intel Xeon).", "r²SCAN+rVV10 single point with band energies, 5 runs (8 atoms, 36 k-points): from 4 s (bands at 255 k-points) to 16 s (bands at 320 k-points) on 16 vCPUs, summing to 44 s.", "BoltzTraP2, band interpolation and Boltzmann transport (8 atoms, 6 bands, 636 irreducible k-points): 25 s on 4 vCPUs (AMD EPYC).", "Together these used 14 vCPU-minutes."]}}